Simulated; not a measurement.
{"formula": "RhPdGe2", "space_group": "P2_1/m", "property": "plasma frequency and Fermi velocity", "method": {"name": "r²SCAN", "program": "The DFT code and BoltzTraP2 26.3.1", "known_error": "In our tests on 28 metals, its plasma frequencies missed the measured ones by 13% in the median and were mostly too high, most of all in the magnets Fe and FeSn, at 1.7 and 2.6 times the measured."}, "notes": ["BoltzTraP2 interpolated the bands from 1170 irreducible k-points. The sums over the Fermi surface are at 300 K, without spin–orbit coupling. The plasma frequency is Drude's, unscreened. All electrons are taken to have one mean free path λ, which isn't calculated. Correlations that make electrons heavier are left out."], "values": {"plasma_frequency_eV": 3.72, "rms_fermi_velocity_1e5_m_per_s": 4.92, "resistivity_times_mean_free_path_1e-16_ohm_m2": 20.4, "lowest_plasma_frequency_eV": 2.69, "highest_plasma_frequency_eV": 4.9, "resistivity_times_mean_free_path_along_best_axis_1e-16_ohm_m2": 14.4, "resistivity_times_mean_free_path_along_worst_axis_1e-16_ohm_m2": 32.4}, "structure": {"cell": {"a": 5.637, "b": 3.508, "c": 6.315, "beta": 90.48}, "sites": [["Rh", "2e", 0.002, 0.25, 0.3033], ["Pd", "2e", 0.5028, 0.25, 0.1963], ["Ge", "2e", 0.1758, 0.25, 0.9252], ["Ge", "2e", 0.7011, 0.25, 0.5767]], "relaxed_in": "r²SCAN", "starting_structure": "a calculated one from the Open Quantum Materials Database"}, "ground_state": {"method": "r²SCAN", "program": "dft", "energy_above_hull_meV_per_atom": 0, "magnetic_order": "none"}, "notes_on_the_results": {"notes": ["The plasma frequency is 4.90 eV along b, 3.19 along a and 2.69 along c, with a root mean square of 3.72. On their own k-mesh, these sums have 0.34 states per eV and atom at the Fermi level.", "The resistivity times λ is 14.4 × 10⁻¹⁶ Ω m² along b, 21.3 at 2° from a and 32.4 at 2° from the normal to the ab plane, with a harmonic mean of 20.4."]}, "run_times": {"this_property": ["r²SCAN single point with band energies, 5 runs (8 atoms, 360 k-points): from 8 s (bands at 168 k-points) to 34 s (bands at 1,170 k-points) on 16 vCPUs (Intel Xeon), summing to 88 s.", "BoltzTraP2, band interpolation and Boltzmann transport, 3 runs (8 atoms, 5 bands): from 5 s (168 irreducible k-points) to 10 s (1,170 irreducible k-points) on 4 vCPUs (AMD EPYC), summing to 20 s.", "Together these used 25 vCPU-minutes."]}}